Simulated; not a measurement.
{"formula": "ZnGeO3", "space_group": "R-3", "property": "point defect", "of": {"defect": "Al on Zn's site"}, "method": {"name": "HSE06 supercell at one k-point, with the atoms held where r²SCAN left them after a search in PBEsol, and corrected for its size", "program": "VASP 6.6.1, with our DFT code for the band gap and the permittivities, and pydefect 0.10.1 for the correction", "known_error": "Twenty donors' levels were 0.13 eV from measured ones on average, but the eight deeper than 0.1 eV were 0.3 off and the worst 1.2."}, "notes": ["Charges from +1 to −1 were calculated, in a supercell of 80 atoms whose images lie 9.9 Å apart. There, at one mean-value k-point, away from Γ, VASP relaxed nine defect structures with PBEsol, and then, with r²SCAN, the best at each charge that the defect held. A relaxation stops, often at its first step in the second functional, once it is predicted to gain under 4 meV more in the first or 8 meV in the second, and that gain is counted. One that runs out of steps may have up to 50 meV left. The size correction (after Kumagai and Oba) uses a static permittivity of 11.9 to 18.6 by axis.", "Only the nearest neighbours are listed, so longer bonds may be left out.", "The remaining notes are on the crystal's structure and ground state.", "The gap in r²SCAN is typically 20 to 30% too narrow, by our tests."], "caution": "Some of these results are doubtful; see the notes after them.", "values": {"host_band_gap_eV": 4.42, "stable_charges": [1, 0], "transition_levels": [{"charges": "+1/0", "above_valence_band_eV": 4.4, "below_conduction_band_eV": 0.02, "kind": "shallow donor"}]}, "structure": {"cell": {"a": 4.966, "c": 13.852}, "sites": [["Zn", "6c", 0, 0, 0.1326], ["Ge", "6c", 0, 0, 0.3437], ["O", "18f", 0.015, 0.3765, 0.9237]], "relaxed_in": "r²SCAN", "starting_structure": "a calculated one from the Materials Project"}, "ground_state": {"method": "r²SCAN", "program": "our DFT code", "energy_above_hull_meV_per_atom": 16, "magnetic_order": "none"}, "notes_on_the_results": {"notes": ["VASP then ran HSE06 on two of the defect's structures and on the perfect cell, with the atoms held. Those are the states that were stable in r²SCAN or might become so, and the hybrid hasn't tested any other charge. The valence-band top is the perfect cell's highest level, moved by r²SCAN's step from its k-point to the true top, and the gap of 4.4 eV is HSE06's by our DFT code.", "As the Fermi level rises through the gap, the defect's charge goes from +1 to 0. (+1/0) is shallow: no deeper state of its electron was found, and a hydrogen-like model with a calculated band mass of 0.26 free-electron masses binds it by roughly 0.019 eV. No negative state was found to be stable in the gap.", "Counting from the valence-band top, the study from r²SCAN's energies, in the same gap, has (+1/0) shallow, about 0.019 eV from the conduction-band bottom by a hydrogen-like model.", "At a charge of +1, it has 6 O at 1.90 to 2.08 Å, where Zn had 6 O at 1.99 to 2.30 Å.", "In HSE06 some of the charge is in a band at a charge of 0, so that state is left out.", "At a charge of −1 the extra electrons spread widely from each of the search's usual starting structures that settled in PBEsol, whose conduction band lies too low. So four distorted starting structures were relaxed again at a k-point where that band lies 0.86 eV higher. The lowest structure that kept those electrons localised was relaxed in r²SCAN at the usual k-point, and kept them there too.", "These further numbers aren't settled. A state at a charge of 0 isn't counted, since some of the charge is in a band. If it is counted, then by HSE06's own states, at +1 and 0, (+1/0) lies 0.79 eV inside the conduction band. The energy of so spread an electron depends on the cell. At its one k-point, the perfect crystal's lowest empty level lies 1.14 eV above the conduction-band bottom, and the electron gains up to 0.17 eV by exchange with itself.", "A shallow level's depth isn't the hybrid's own, since the model takes its mass and permittivity from the study in r²SCAN. HSE06 often makes so wide a gap too narrow, by a few tenths of an eV or, in the widest, by over 2 eV, so levels may lie further from one edge or both than is given, and one just inside the true gap may be missed.", "The remaining notes are on the crystal's structure and ground state.", "Learned potentials relaxed some other structures of this formula and put them higher, and DFT didn't calculate them, so one may still be lower."]}, "run_times": {"this_property": ["Our DFT code, r²SCAN single point (10 atoms, 98 k-points): 5 s on 4 vCPUs (Intel Xeon 6975P-C).", "Our DFT code, HSE06 single point with band energies (10 atoms, 4×4×4 k-mesh, bands at 1 k-point): 23 s on 16 vCPUs (AMD EPYC).", "Our DFT code, r²SCAN single point with band energies (10 atoms, 6×6×6 k-mesh, bands at 4 k-points): 7 s on 4 vCPUs (Intel Xeon Platinum 8175M).", "Our DFT code, r²SCAN DFPT Γ-point phonons, permittivity and Born charges with their ground state (10 atoms, 98 k-points, further k-points of its own for the field's response): 24 s on 4 vCPUs (AMD EPYC).", "pydefect, finite-size charge corrections, 12 runs: 2 to 3 s each on 4 vCPUs (AMD EPYC), summing to 25 s.", "Its runs, timed or not, include those on the perfect crystal, and the semilocal search for the defect's structures."]}}